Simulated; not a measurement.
{"formula": "EuIr4B4", "space_group": "P4_2/n", "property": "Mössbauer parameters", "of": {"nucleus": "193Ir"}, "method": {"name": "r²SCAN", "program": "dft", "known_error": "These runs use the DFT code's usual PAW data, as the ground state did."}, "notes": ["The hyperfine field rests on the calculated magnetic order, leaves out its orbital and dipolar parts, which can be as large, and isn't given as a value. It has hardly been tested at this nucleus, and may be several times off.", "Spin–orbit coupling is left out, which can move the gradients at and beside Eu and Ir. In our tests it moved some heavy elements' by next to nothing, and Bi's in Bi₂Se₃ by over half.", "The gradients are those of the magnetic state, whose order, uneven filling of the orbitals or slight distortion can give a site a gradient or an asymmetry that the structure's symmetry forbids.", "Where the asymmetry is near 1, the signs and Vzz's axis say little.", "The remaining notes are on the crystal's structure and ground state.", "r²SCAN puts Eu's filled 4f levels too high, which narrows the gap of a compound of divalent Eu or closes it, and its volume can be 5% too small. It also binds trivalent Eu too weakly, by about 0.6 eV for each Eu atom beyond its usual error, in our test against measurement.", "r²SCAN can choose the wrong magnetic order in a metal."], "caution": "The crystal's structure or ground state is in some doubt; see the notes after the results.", "values": {"sites": {"Ir": {"isomer_shift_mm_per_s": 0.09, "quadrupole_splitting_mm_per_s": -1.92, "Vzz_1e21_V_per_m2": -11.2, "asymmetry": 0.83, "Vzz_axis": "towards a neighbouring B", "contact_hyperfine_field_T": null}}}, "structure": {"origin_choice": 2, "cell": {"a": 7.662, "c": 3.953}, "sites": [["Eu", "2a", 0.25, 0.25, 0.25], ["Ir", "8g", 0.0933, 0.6397, 0.1432], ["B", "8g", 0.0281, 0.9073, 0.143]], "relaxed_in": "r²SCAN", "starting_structure": "a measured one from the Crystallography Open Database"}, "ground_state": {"method": "r²SCAN", "program": "dft", "energy_above_hull_meV_per_atom": 0, "magnetic_order": "antiferromagnetic", "kind_of_order_is_decided_in_this_method": false}, "notes_on_the_results": {"notes": ["The parameters are for atoms at rest. Velocities are for the γ ray of 73 keV. The splitting has the sign of eQVzz, for the ground level's tabulated quadrupole moment Q of +751 mb (Stone, IAEA, INDC(NDS)-0833, 2021).", "At Ir the calculation gives a contact hyperfine field of size 6.5 to 9.2 T.", "By Löwdin's projections in the DFT code, Ir's d orbitals hold 7.82 electrons, and dxy + dx²−y² − (dxz + dyz)/2 − dz² is +0.14, with z along the axis of Vzz. These counts move charge from anions to cations, so they compare only between sites with like neighbours, and to about 0.03 electron. A positive imbalance makes Vzz more positive, but uneven p orbitals, which aren't counted, often outweigh it.", "The isomer shift is against Ir metal, from the density at the nucleus by a straight line that is fitted to the measured shifts of 7 sites. So few sites make the known error itself unsure, and five of them are complex ions, which we calculated in salts of our own choice.", "The remaining notes are on the crystal's structure and ground state.", "The magnetic order is undecided, since the lowest states are too close to rank with confidence."]}, "run_times": {"this_property": ["r²SCAN single point with electric field gradients (36 atoms, 224 k-points, spin-polarised): 93 s on 16 vCPUs (Intel Xeon).", "r²SCAN single point with electric field gradients on a coarser k-mesh as a check (36 atoms, 108 k-points, spin-polarised): 1.9 min on 16 vCPUs (Intel Xeon).", "r²SCAN single point (36 atoms, 224 k-points, spin-polarised): 2.3 min on 16 vCPUs (AMD EPYC).", "Together these used 93 vCPU-minutes."]}}